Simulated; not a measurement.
{"formula": "BaLa2Se3", "space_group": "P-3m1", "property": "band gap", "method": {"name": "HSE06, without phonons or spin–orbit coupling", "program": "dft", "known_error": "In our tests HSE06 closed several narrow gaps, of up to 0.3 eV, and an optical one of 0.75 eV. A zero can also be false where the real crystal has a lower symmetry."}, "notes": ["The calculation keeps the crystal's symmetry, so it could miss a gap that needs orbitals or charges to order, or atoms to pair."], "structure": {"cell": {"a": 4.383, "c": 10.924}, "sites": [["Ba", "1a", 0, 0, 0], ["La", "2d", "1/3", "2/3", 0.3461], ["Se", "1b", 0, 0, 0.5], ["Se", "2d", "1/3", "2/3", 0.8147]], "relaxed_in": "r²SCAN+rVV10", "starting_structure": "a calculated one from the Open Quantum Materials Database"}, "values": {"band_gap_eV": 0.0}, "ground_state": {"method": "r²SCAN+rVV10", "program": "dft", "energy_above_hull_meV_per_atom": 17, "band_gap_eV": 0.0, "magnetic_order": "none"}, "run_times": {"this_property": ["HSE06 single point with band energies (6 atoms, 72 k-points, bands at 6 k-points): 85 s on 16 vCPUs (Intel Xeon)."]}}